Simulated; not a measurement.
{"formula": "Ta2Pd3Se8", "space_group": "Pbam", "property": "point defect", "of": {"defect": "Pd on Ta's site"}, "method": {"name": "HSE06 supercell at one k-point, with the atoms held where r²SCAN left them after a search in PBEsol, and corrected for its size", "program": "VASP 6.6.1, with our DFT code for the band gap and the permittivities, our DFT code for the search for higher spins, and pydefect 0.10.1 for the correction"}, "notes": ["Charges from +3 to −3 were calculated, in a supercell of 78 atoms whose images lie 10.7 Å apart. There, at one mean-value k-point, away from Γ, VASP relaxed 24 defect structures with PBEsol, and then, with r²SCAN, the best at each charge that the defect held. A relaxation stops, often at its first step in the second functional, once it is predicted to gain under 4 meV more in the first or 8 meV in the second, and that gain is counted. One that runs out of steps may have up to 50 meV left. The size correction (after Kumagai and Oba) uses a static permittivity of 11.5 to 17.7 by axis."], "caution": "Some of these results are doubtful; see the notes after them.", "values": {"host_band_gap_eV": 1.24, "stable_charges": null, "transition_levels": [{"charges": "+1/0", "above_valence_band_eV": null, "below_conduction_band_eV": null}, {"charges": "0/-1", "above_valence_band_eV": null, "below_conduction_band_eV": null}, {"charges": "-1/-2", "above_valence_band_eV": 1.21, "below_conduction_band_eV": 0.02}]}, "structure": {"cell": {"a": 11.053, "b": 15.456, "c": 3.583}, "sites": [["Pd", "2a", 0, 0, 0], ["Pd", "4g", 0.1406, 0.2782, 0], ["Ta", "4h", 0.2007, 0.8769, 0.5], ["Se", "4g", 0.0322, 0.8434, 0], ["Se", "4g", 0.2223, 0.9996, 0], ["Se", "4h", 0.0679, 0.3759, 0.5], ["Se", "4h", 0.2334, 0.7134, 0.5]], "relaxed_in": "r²SCAN", "starting_structure": "a calculated one from the Materials Project"}, "ground_state": {"method": "r²SCAN", "program": "our DFT code", "energy_above_hull_meV_per_atom": 0, "magnetic_order": "none"}, "notes_on_the_results": {"notes": ["VASP then ran HSE06 on six of the defect's structures and on the perfect cell, with the atoms held. Those are the states that were stable in r²SCAN or might become so, with any other spin that lay lowest in PBEsol but that neither of the two could hold, and the hybrid hasn't tested any other charge. The valence-band top is the perfect cell's highest level, moved by r²SCAN's step from its k-point to the true top, and the gap of 1.2 eV is HSE06's by our DFT code. These values leave out spin–orbit coupling, which narrows the ground state's gap by 0.02 eV.", "A carrier is widely spread in the hybrid. In so small a cell its exchange with itself and the size correction then make its level too deep, so that isn't settled.", "A charge of +2 isn't counted, since its last carriers are probably the band's own, which only so small a cell holds near the defect.", "The level (−1/−2) lies 1.21 eV above the valence-band top and 0.02 eV below the conduction-band bottom.", "At a charge of −2, with one unpaired electron and 64% of the atoms' spin on one Se and one Pd, it has 5 Se at 2.48 to 2.78 Å, where Ta had 6 Se at 2.55 to 2.64 Å and 2 Pd at 2.93 Å (of which 2 Pd are now 3.43 Å away and 1 Se is now 3.63 Å away), and lies 0.6 Å off the site. At a charge of −1, it has 6 Se at 2.56 to 2.69 Å and 2 Pd at 3.09 Å, where Ta had 6 Se at 2.55 to 2.64 Å and 2 Pd at 2.93 Å. At a charge of 0, with one unpaired electron and 57% of the atoms' spin on two Pd and two Se, it has 6 Se at 2.55 to 2.65 Å and 2 Pd at 2.93 to 3.13 Å, where Ta had 6 Se at 2.55 to 2.64 Å and 2 Pd at 2.93 Å. At a charge of +1, it has 6 Se at 2.55 to 2.66 Å and 1 Pd at 2.87 Å, where Ta had 6 Se at 2.55 to 2.64 Å and 2 Pd at 2.93 Å (of which 1 Pd is now 3.17 Å away). At a charge of +2, with one unpaired electron and 58% of the atoms' spin on one Pd and three Se, it has 6 Se at 2.55 to 2.65 Å and 2 Pd at 2.89 to 3.00 Å, where Ta had 6 Se at 2.55 to 2.64 Å and 2 Pd at 2.93 Å.", "Where a closed shell's last filled and first empty orbitals lay close in energy and were at least partly localised, our DFT code relaxed it in r²SCAN both without spin and as a triplet. For the charge of +1, where they lay 0.28 eV apart, the triplet lies 0.59 eV higher than the closed shell once the spread carriers have moved with the band edges (0.05 eV higher before). So the spin at +1 is unsure in r²SCAN. For the charge of −3, where they lay 0.16 eV apart, the triplet puts an electron into the conduction band, and so isn't counted as a state of the defect; its total energy is 0.08 eV higher than the closed shell's. With the true, wider gap the defect might hold such a triplet, so the spin at −3 is unsure in r²SCAN. Our DFT code then ran HSE06 on both spins, each held at its own structure in r²SCAN. In HSE06 the triplet at +1 is 0.05 eV higher than the closed shell. That is too near for HSE06 to settle the spin. At the closed shell's structure instead, the triplet lies 0.21 eV higher than the closed shell. In HSE06 the triplet at −3 puts a carrier into a band. At the closed shell's structure instead, the triplet puts a carrier into a band. No state with opposed spins and no net moment was sought.", "At a charge of +2 a carrier has a wide orbital, which in so small a cell gains up to 0.07 eV too much by exchange with itself, so it may be bound that much less.", "Where Pd has a partly filled d or f shell, its levels are less sure, since its structures and spins come from semilocal functionals, and a hybrid too can misplace such a shell. That near the conduction-band bottom, and at so high a charge, (−1/−2) may not lie in the gap at all, given the error of the correction for the cell's size. Not every starting structure settled in the search for a distortion that traps a hole at a charge of −3, so a lower state at a charge of −2 may have been missed.", "Each charge's spin was chosen at a k-point that splits degenerate levels, and in PBEsol unless another came close there or a triplet was run as above, so a higher one may be the true one. Only the nearest neighbours are listed, so longer bonds may be left out.", "In r²SCAN another spin lay about as low at a charge of −1. The hybrid may not have been run with that spin, so such a charge may be more stable than it seems here.", "With two or more holes, this defect may have a lower structure than the search found, since the atoms around it can then bond or move in more ways than were tried. So the values that this is likeliest to change aren't given, and the others are for the structures that were found.", "The remaining notes are on the crystal's structure and ground state.", "At its size, the gap in r²SCAN is typically 20 to 40% too narrow, by our tests, and can be under half the real one."], "on_the_method": {"known_error": "This sort of defect wasn't checked systematically, but donors' levels deeper than 0.1 eV were 0.3 eV from measured ones on average, and anion vacancies' 0.5 eV."}}, "run_times": {"this_property": ["Our DFT code, r²SCAN single point (26 atoms, 20 k-points): 28 s on 4 vCPUs (AMD EPYC).", "Our DFT code, HSE06 single point with band energies (26 atoms, 24 k-points, bands at 5 k-points): 6.0 min on 32 vCPUs (AMD EPYC).", "Our DFT code, HSE06 single point (26 atoms, 24 k-points): 4.1 min on 32 vCPUs (AMD EPYC).", "Our DFT code, r²SCAN single point with band energies (26 atoms, 32 k-points, bands at 4 k-points): 44 s on 4 vCPUs (AMD EPYC).", "Our DFT code, r²SCAN DFPT Γ-point phonons, permittivity and Born charges with their ground state (26 atoms, 40 k-points, 144-point k-mesh for the density and further k-points of its own for the field's response): 18 s on one H100 GPU.", "pydefect, finite-size charge corrections, 39 runs: 2 to 9 s each on 4 vCPUs, summing to 1.8 min.", "Our DFT code, r²SCAN relaxation of a supercell's atoms, to compare its spins, 2 runs (78 atoms, 1 k-point, 2 steps): 3.3 to 3.6 min each on 4 vCPUs (Intel Xeon).", "Our DFT code, r²SCAN relaxation of a supercell's atoms, to compare its spins, 2 runs (78 atoms, 1 k-point, spin-polarised): 2.2 min (3 steps) and 3.6 min (4 steps) on 16 vCPUs (Intel Xeon).", "Our DFT code, HSE06 single point of a supercell, to compare its spins, 6 runs (78 atoms, 1 k-point): from 13 min to 33 min (both of those: spin-polarised) on 4 vCPUs (Intel Xeon), summing to 2.2 h.", "Its runs, timed or not, include those on the perfect crystal, and the semilocal search for the defect's structures."]}}